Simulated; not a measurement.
{"formula": "V5Cr4Pd", "space_group": "P4/mmm", "property": "orbital make-up of the electronic states", "method": {"name": "r²SCAN, with Löwdin's projections of the states", "program": "our DFT code", "known_error": "In our tests on 61 crystals, our DFT code and VASP agreed within 0.05 eV on a centre and 1 point on a share nine times in ten, but another choice of orbitals often changes a share by 10 to 60% of itself, and typically moves a centre by 0.1 eV, or by 0.3 for an early metal's d and 0.7 for a metal's p."}, "notes": ["Our DFT code projects the states on free atoms' orbitals, made orthogonal by Löwdin's method, and our own script averages over energy, so counts and shares are approximate.", "A shell's centre is the mean energy of the middle 80% of its filled states, over all its element's atoms, and its marks are the means around their 10% and 90% points. Its count includes its share of the bonds, so a formally empty shell has one too.", "Energies are from the Fermi level, and states are counted down to −12 eV, or −17 for V 3d and Cr 3d. A shell may have gaps between its marks, so its centre is a mean and needn't be a level. Weight in a distant band can pull a mark far out, and the centre too.", "Densities of states are of both spins, and are converged to about 5%, except beside narrow peaks and in dips. Those at the Fermi level are averaged over about 0.1 eV, so beside a steep edge they take in its tail.", "The rest of the states lies in shells that aren't named, such as most elements' outer s, or in no orbital, as between the atoms. Most metals' empty p shells aren't projected on, so their neighbours' counts and shares take in part of that weight.", "The remaining notes are on the crystal's structure and ground state.", "r²SCAN puts the magnetic metals Cr, Fe and Co too low in energy beside many of their compounds, so one that has been made can seem unstable, most of all where that element is among its competing phases.", "r²SCAN can give a metal moments that are too large, or that the real one lacks, and can choose the wrong order."], "structure": {"cell": {"a": 2.961, "c": 14.951}, "sites": [["V", "1a", 0, 0, 0], ["V", "2g", 0, 0, 0.1963], ["V", "2g", 0, 0, 0.3873], ["Cr", "2h", 0.5, 0.5, 0.0981], ["Cr", "2h", 0.5, 0.5, 0.2952], ["Pd", "1d", 0.5, 0.5, 0.5]], "relaxed_in": "r²SCAN", "starting_structure": "a calculated one from the Alexandria database"}, "values": {"filled_shells": {"V 3d": {"electrons_per_atom": 3.9, "centre_eV": -1.68, "lower_mark_eV": -3.5, "upper_mark_eV": -0.4}, "Cr 3d": {"electrons_per_atom": 5.2, "centre_eV": -1.71, "lower_mark_eV": -3.2, "upper_mark_eV": -0.5}, "Pd 4d": {"electrons_per_atom": 9.2, "centre_eV": -4.08, "lower_mark_eV": -5.2, "upper_mark_eV": -2.1}}, "states_at_the_fermi_level_per_eV_per_atom": 0.86, "mean_states_per_eV_per_atom_in_ranges_from_the_fermi_level": {"−1.5 to 0 eV": 1.41, "−0.3 to 0 eV": 0.99, "0 to 0.3 eV": 0.74, "0 to 1.5 eV": 0.65}, "shares_at_the_fermi_level_percent": {"V 3d": 58, "Cr 3d": 23, "Pd 4d": 4, "the rest": 15}, "states_at_the_fermi_level_per_eV_per_atom_of_its_element": {"V 3d": 0.99, "Cr 3d": 0.49, "Pd 4d": 0.38}}, "ground_state": {"method": "r²SCAN", "program": "our DFT code", "energy_above_hull_meV_per_atom": 52, "magnetic_order": "ferrimagnetic"}, "notes_on_the_results": {"notes": ["Within 1.5 eV of the Fermi level the density of states, per eV and atom and averaged over about 0.1 eV, is highest (1.84) at −1.15 eV. Within 1.5 eV of the Fermi level it is lowest (0.47) at +1.20 eV."]}, "run_times": {"this_property": ["Our DFT code, r²SCAN single point with density of states (10 atoms, 432 k-points, 2,420-point k-mesh for the density of states, spin-polarised): 42 s on 16 vCPUs (AMD EPYC)."]}}